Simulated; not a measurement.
{"step": "Si–H → bare Si + H in a nearby bond, in a cell of charge +1", "site": "a dangling bond on Si, backed by two Si and one O", "place": "0.5 Å into the Si from interface 1, the upper (001) face of Si under SiO₂", "stack": "La-doped HfO₂/SiO₂ on Si(001)", "series": ["H that leaves one passivated site, to end in a nearby bond (at H106, a dangling bond on Si, backed by two Si and one O) in a stack of La-doped HfO₂/SiO₂ on Si(001), by the charge"], "model": "The clean cell has 287 atoms and is 10.9 × 10.9 Å in the plane. It repeats 16 Å of Si, 6 Å of amorphous SiO₂, 11 Å of amorphous HfO₂ and 6 Å of amorphous SiO₂, with no vacuum. The cell is a periodic stack of 16 Å of Si(001), at its own r²SCAN lattice in the plane, and 11 Å of amorphous HfO₂, of about 9.0 g/cm³, with 6 Å of amorphous SiO₂ between them on each side. Two La atoms (1.7×10¹⁴ cm⁻²) lie at each interface of the SiO₂ with the HfO₂, as a dipole layer. The channel's two faces have 24 Si–O and 4 Si–H bonds, and 2 Si–Si between their own atoms. The film has just enough oxygen to close every shell. The learned potentials NEP89 and PET-MAD melted the film and cooled it over about 160 ps, with restraints that kept the faces' chosen bonds, the layers and a small dipole, and kept it from crystallising. It was chosen from several such quenches for a clean gap and a weak field in the channel, in r²SCAN. r²SCAN made and undid 24 defects in it, to let it settle, and relaxed its atoms and its period. A real interface has many local structures, and this is only one model.", "method": "Plane-wave PAW DFT in our DFT code, with waves that fade out about a cutoff of 510 eV and end at 561, the one k-point (¼, ¼, ¼) and 0.01 eV of Gaussian smearing. A model of springs sketched routes for this step, with its possible partners and the sides from which they meet. A learned potential followed those, and proposed 4 routes. The meta-GGA r²SCAN took a single point at each one's top, and relaxed the ends of each, with all atoms free in a fixed lattice. It ran a climbing-image nudged elastic band of five inner images on 3 of them, and the one with about the lowest top is given, with a preference for the named bonds and for low ends. The screened hybrid HSE06 then relaxed that route's ends and band again. The values in the double range-separated hybrid HISS are single points on HSE06's structures. A charge's periodic images are removed by this study's own solution of Komsa and Pasquarello's model for layered dielectrics. A band edge is the bulk's in the same functional, lined up by the potential in its layer. Every functional's start, top and end were solved with a search for lower electronic states. This is one step at one site of one model, and another mechanism can be lower. The energies have no vibrations, tunnelling or temperature.", "known_errors": "Against 10 measured activation energies of H₂'s reaction with dangling bonds and of the H's loss, with zero-point terms, HSE06 was 0.35 eV off on average (16% of their size). That missed our marks, but beat predicting no change between like cases. The others' mean misses were: HISS 0.36 eV (17%), r²SCAN 0.39 eV (18%). At the Si and Ge of a channel, its barriers counted from H₂ in the gas were on average 0.33 eV too low (21%), and its energies to free an H atom 0.48 eV too high (18%). Some of the measured barriers count from H₂ dissolved in the oxide, which could move that first error by 0.1 eV (6%) either way. Those are all in Si, SiGe, SiC or SiO₂, and no other material's, passivant's or step's energy was checked. In 162 cases drawn at random, a wider search from another seed found a top over 0.1 eV lower in r²SCAN for 11, by up to 1.05 eV (65% of its barrier). In 124 cases, VASP's r²SCAN barrier on the same structures differed by 0.01 eV on average (0.9%).", "notes": ["In HSE06, HISS and r²SCAN the start has a hole in the stack's own bands, or on atoms further from the site. Its energy then may depend on this thin cell, so no barrier or reaction energy uses it."], "conventions": "The reaction energy is the end's less the start's. Each is this route's own local minimum, with the reactants or the products side by side, and their lowest form can lie well under it. Atoms keep their numbers in the clean stack, but for added ones and the site's own H, which follow those, and z runs across the layers. Each near atom is given in one periodic image, so a bond may cross the cell's edge. An IAO charge is an atom's charge in our DFT code's intrinsic atomic orbitals. This thin cell's gap is wider than the bulk's, so it can hold a carrier on atoms that it would leave in a thick layer.", "bonds_in_HSE06": {"broken": ["Si84–Si92", "Si95–H288"], "formed": ["Si84–H288", "Si92–H288"]}, "reverse_barrier_eV": {"HSE06": 0.57, "HISS": 0.68, "r²SCAN": 0.55}, "eV over the neutral passivated site alone and a hole at the valence edge of Si": {"top": {"HSE06": 2.52, "HISS": 2.52, "r²SCAN": 2.64}, "end": {"HSE06": 1.95, "HISS": 1.84, "r²SCAN": 2.09}}, "paths": {"HSE06": {"distance_along_it_angstrom": [0.0, 0.8, 1.6, 2.17, 2.98, 3.83, 4.69], "uncorrected_energy_eV": [0.0, 0.3, 1.7, 1.83, 2.4, 1.96, 1.82], "lengths_angstrom": {"Si84–Si92": [2.33, 2.34, 2.35, 2.33, 2.5, 2.94, 3.01], "Si84–H288": [3.21, 2.8, 2.09, 1.68, 1.55, 1.56, 1.58], "Si92–H288": [4.03, 3.35, 2.82, 2.67, 1.95, 1.59, 1.59], "Si95–H288": [1.48, 1.47, 1.5, 1.61, 2.07, 2.74, 3.19]}}, "r²SCAN": {"distance_along_it_angstrom": [0.0, 1.05, 2.08, 2.26, 3.23, 4.09, 4.97], "uncorrected_energy_eV": [0.0, 0.71, 1.94, 1.96, 2.52, 2.12, 1.96], "lengths_angstrom": {"Si84–Si92": [2.33, 2.36, 2.33, 2.33, 2.51, 2.94, 3.02], "Si84–H288": [3.22, 2.49, 1.69, 1.79, 1.55, 1.56, 1.59], "Si92–H288": [4.03, 3.05, 2.74, 2.75, 1.94, 1.6, 1.59], "Si95–H288": [1.48, 1.47, 1.62, 1.57, 2.1, 2.75, 3.21]}}}, "hydrogen's_vibrations_in_r²SCAN": {"moving_atoms_with_all_others_held": ["H288"], "harmonic_modes_per_cm": {"start": [637, 751, 2171], "top": ["578i", 661, 1874], "end": [596, 921, 2035]}, "zero_point_energy_to_add_eV": {"barrier": {"H": -0.063, "D": -0.045}, "reverse_barrier": {"H": -0.063, "D": -0.045}, "reaction_energy": {"H": 0.0, "D": 0.0}}}, "rates": {"about": "Estimates as (kT/h) exp(−barrier/kT), with any zero-point term above, and with no entropy or tunnelling. They are for atoms that already lie as at that end, so the supply of a reactant isn't in them. A barrier under 0.15 eV has none, nor has a path with no top between its ends, or an end that is held or that lies over a dip. The isotope ratio is from the harmonic partition functions of the modes above. An error of 0.1 eV is a factor of 18 at 125 °C, and of 6 at 400 °C.", "reverse at 125 °C": {"log10_per_second": {"HSE06": 6.5, "HISS": 5.1, "r²SCAN": 6.8}, "spread_in_decades": 1.7, "rate_over_that_with_D_for_every_moving_H": 1.8}, "reverse at 400 °C": {"log10_per_second": {"HSE06": 9.4, "HISS": 8.5, "r²SCAN": 9.5}, "spread_in_decades": 1.0, "rate_over_that_with_D_for_every_moving_H": 1.6}}, "electrons_in_HSE06": {"gap of Si, eV": 1.13, "start": {"iao_charges": {"H288": -0.09, "Si95": 0.69, "Si84": -0.16, "Si92": 1.09}, "hirshfeld_spins": {"Si13": 0.02, "Si5": 0.02, "Si2": 0.02, "Si12": 0.02}}, "top": {"iao_charges": {"H288": 0.04, "Si95": 0.6, "Si84": -0.04, "Si92": 1.16}, "hirshfeld_spins": {"Si95": 0.57}, "localised orbitals over the valence edge of Si": [{"eV": 0.84, "spin": "down", "filling": 0.0, "largest_shares": {"Si95": 0.28, "Si84": 0.1, "H288": 0.07, "Si79": 0.05}}]}, "end": {"iao_charges": {"H288": -0.17, "Si95": 0.56, "Si84": 0.15, "Si92": 1.3}, "hirshfeld_spins": {"Si95": 0.57, "Si84": 0.09}, "localised orbitals over the valence edge of Si": [{"eV": 0.8, "spin": "down", "filling": 0.0, "largest_shares": {"Si95": 0.34, "Si84": 0.13, "Si85": 0.06}}]}}, "ends_in_HSE06": {"start": [{"atom": "H288", "bonds_angstrom": {"Si95": 1.483}}, {"atom": "Si95", "bonds_angstrom": {"H288": 1.483, "O98": 1.65, "Si84": 2.342, "Si85": 2.347}, "bond_angles_degrees": [106.7, 108.2, 108.4, 108.7, 112.2, 112.4]}, {"atom": "Si84", "bonds_angstrom": {"Si92": 2.332, "Si79": 2.341, "Si95": 2.342, "Si76": 2.352}, "bond_angles_degrees": [101.6, 102.5, 112.2, 112.5, 113.8, 114.7]}, {"atom": "Si92", "bonds_angstrom": {"O103": 1.622, "O97": 1.629, "Si84": 2.332, "Si83": 2.347}, "bond_angles_degrees": [104.1, 105.4, 107.6, 109.5, 113.1, 116.3]}], "end": [{"atom": "H288", "bonds_angstrom": {"Si84": 1.584, "Si92": 1.592}, "bond_angles_degrees": [142.4]}, {"atom": "Si95", "bonds_angstrom": {"O98": 1.642, "Si84": 2.321, "Si85": 2.342}, "bond_angles_degrees": [100.3, 108.9, 109.3]}, {"atom": "Si84", "bonds_angstrom": {"H288": 1.584, "Si95": 2.321, "Si79": 2.333, "Si76": 2.345}, "bond_angles_degrees": [88.2, 106.7, 107.2, 108.1, 119.8, 121.6]}, {"atom": "Si92", "bonds_angstrom": {"O97": 1.591, "H288": 1.592, "O103": 1.595, "Si83": 2.302}, "bond_angles_degrees": [96.7, 97.7, 105.7, 110.7, 114.1, 126.5]}]}, "near_atoms_in_HSE06_angstrom": {"start": {"H288": [1.03, -1.68, 1.21], "Si84": [0.06, -0.02, -1.37], "Si92": [-1.51, 1.16, -0.11], "Si95": [1.63, -1.11, -0.02], "O103": [-0.82, 1.7, 1.25], "O97": [-2.64, 0.06, 0.31], "O98": [2.79, -0.02, 0.41], "Si76": [-1.32, -1.48, -2.59], "Si79": [1.4, 1.38, -2.68], "Si241": [-0.19, 2.88, 2.16], "Si91": [-3.76, -1.06, -0.08], "O104": [1.07, 3.56, 1.41], "O260": [1.21, -0.19, 3.87], "Si83": [-2.7, 2.74, -1.37], "Si96": [3.94, 1.01, -0.12], "Si85": [2.7, -2.75, -1.32], "O201": [3.25, -1.58, 3.14], "Si67": [-2.68, -0.06, -3.97], "O203": [-1.33, 3.96, 2.45], "Si71": [2.75, -0.03, -4.01], "Si66": [0.01, -2.77, -4.02], "Si68": [0.04, 2.71, -4.06], "Si215": [2.83, -0.27, 3.99], "Si74": [-1.29, 4.06, -2.67], "Si75": [-4.07, 1.38, -2.72], "Si80": [4.11, -1.47, -2.72], "O105": [4.22, -3.47, 1.45], "Si138": [4.14, -2.93, 2.98]}, "top, those over 0.1 Å from the start": {"H288": [0.0, 0.0, 0.0], "Si84": [0.09, -0.07, -1.54], "Si95": [1.71, -1.17, -0.06], "Si76": [-1.4, -1.55, -2.61], "Si79": [1.47, 1.45, -2.69]}, "end, those over 0.1 Å from the start": {"H288": [-0.52, 1.02, -0.89], "Si84": [0.25, -0.19, -1.58], "Si92": [-1.78, 1.35, 0.02], "O103": [-0.96, 1.73, 1.34], "O97": [-2.55, -0.03, 0.21], "Si79": [1.49, 1.39, -2.77], "O104": [1.05, 3.47, 1.36], "Si83": [-2.82, 2.81, -1.42]}}, "other_routes_in_r²SCAN": ["Its top lies 0.03 eV over the given one's.", "Its top lies 0.05 eV over the given one's."], "run_times": ["r²SCAN relaxation in our DFT code (287 atoms): 182 s on 16 vCPUs (AMD EPYC).", "r²SCAN single point with a search for lower states in our DFT code, 4 runs (287 atoms): 214 to 440 s each on 32 vCPUs (AMD EPYC).", "sketches of the reaction's routes from a model of springs: 3 s on 2 vCPUs (AMD EPYC).", "searches for saddles and their ends with a learned potential, and not DFT (287 atoms): 36 s on one shared H100.", "r²SCAN single point in our DFT code, 4 runs (287 atoms): 179 to 375 s each on 16 vCPUs (AMD EPYC, Intel Xeon).", "r²SCAN relaxation of a reaction's end in our DFT code, 8 runs (287 atoms): 318 to 863 s each on 16 vCPUs (AMD EPYC, Intel Xeon).", "r²SCAN elastic band in our DFT code, 3 runs (287 atoms): 2,979 to 8,348 s each on 32 vCPUs (Intel Xeon).", "HSE06 relaxation in our DFT code (287 atoms): 473 s on 32 vCPUs (AMD EPYC).", "HSE06 single point with a search for lower states in our DFT code (287 atoms): 79 s on one H200.", "HSE06 relaxation of a reaction's end in our DFT code, 2 runs (287 atoms): 1,090 to 1,465 s each on 32 vCPUs (Intel Xeon).", "HSE06 elastic band in our DFT code (287 atoms): 444 s on one H100.", "HSE06 single point with a search for lower states in our DFT code, 3 runs (287 atoms): 66 to 86 s each on one H100.", "HISS single point with a search for lower states in our DFT code, 3 runs (287 atoms): 79 to 101 s each on one H100.", "HISS single point with a search for lower states in our DFT code (287 atoms): 97 s on one H200.", "r²SCAN displacements of hydrogen in our DFT code, 3 runs (287 atoms): 812 to 1,324 s each on 16 vCPUs (AMD EPYC 9755, Intel Xeon, Intel Xeon 6975P-C)."]}